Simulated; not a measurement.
{"series": "Binding of C₂H₄NO₂⁻, to give M(I) with 1 × glycinate, at a net charge of 0", "what_changes": "the element M", "about": "These values are gathered from the members' own records, and the series may have further members that aren't given here. A pair of members is compared in the methods that have both. The methods disagree on it if two put it in opposite orders, each by more than any stated margin, and it's otherwise too close to tell if one is within that margin. Signs are counted likewise. A percentage is null where the mean size is within the margin. Agreement between methods doesn't show that they're right.", "quantities": [{"quantity": "log₁₀ K of binding, with 12 outer waters", "methods_and_checks": ["Single points in def2-TZVPD and SMD water, with any CCSD(T) in a local approximation (DLPNO) and near its basis limit, on B3LYP-D4's structures and vibrations of the lowest forms that a learned potential proposed, at 25 °C. Any CCSD(T) has ωB97M-V's outer waters. All methods share their arrangements, which scatter by about 6 kJ/mol a solute, so small differences between members may be chance. Against 553 binding constants that were measured, or follow from measured constants, ωB97M-V's values with 12 outer waters were 2.5 powers of ten off on average (50% of their mean size), with a mean error of +1.8. The other methods' average misses were: PBE0-D3(BJ) 3.3, r²SCAN-D4 2.9, CCSD(T) 2.5 (on 131). Between like-charged cases that differ only in the ion or the ligand, the 2741 changes were off by 67% of their measured mean size, and 92% of the 1754 of a power of ten or more had the right sign. Within one oxidation state, the 2708 changes were off by 67% of their measured mean size, and 92% of the 1736 of a power of ten or more had the right sign. The check of ωB97M-V, whose marks were 2 powers of ten, 50% and 85%, was missed."], "members": [{"member": "Cu", "note": "[Cu(H₂O)₄]⁺ + C₂H₄NO₂⁻ ⇌ [Cu(C₂H₄NO₂)(H₂O)] + 3 H₂O.", "ωB97M-V": 5.6, "PBE0-D3(BJ)": 7.4, "r²SCAN-D4": 7.0, "CCSD(T)": 8.9}, {"member": "Ag", "note": "[Ag(H₂O)₄]⁺ + C₂H₄NO₂⁻ ⇌ [Ag(C₂H₄NO₂)(H₂O)₂] + 2 H₂O. Its record lists a doubt.", "ωB97M-V": 1.6, "PBE0-D3(BJ)": 3.4, "r²SCAN-D4": 2.5}, {"member": "Au", "note": "[Au(H₂O)₂]⁺ + C₂H₄NO₂⁻ ⇌ [Au(C₂H₄NO₂)(H₂O)] + H₂O.", "ωB97M-V": 9.9, "PBE0-D3(BJ)": 9.7, "r²SCAN-D4": 8.6, "CCSD(T)": 12.4}], "agreement": {"margin": 0.5, "all methods": {"on_each_member's_sign": {"agree": 3, "disagree": 0}, "on_each_pair's_order": {"agree": 3, "disagree": 0}}, "PBE0-D3(BJ) against ωB97M-V": {"on_each_member's_sign": {"agree": 3, "disagree": 0}, "on_each_pair's_order": {"agree": 3, "disagree": 0}, "mean_difference": 1.13, "mean_absolute_difference_as_percent_of_the_mean_size": 22.2, "mean_absolute_difference_in_changes_between_members_as_percent_of_their_mean_size": 24.1}, "r²SCAN-D4 against ωB97M-V": {"on_each_member's_sign": {"agree": 3, "disagree": 0}, "on_each_pair's_order": {"agree": 3, "disagree": 0}, "mean_difference": 0.333, "mean_absolute_difference_as_percent_of_the_mean_size": 21.1, "mean_absolute_difference_in_changes_between_members_as_percent_of_their_mean_size": 32.5}, "CCSD(T) against ωB97M-V": {"on_each_member's_sign": {"agree": 2, "disagree": 0}, "on_each_pair's_order": {"agree": 1, "disagree": 0}, "mean_difference": 2.9, "mean_absolute_difference_as_percent_of_the_mean_size": 37.4, "mean_absolute_difference_in_changes_between_members_as_percent_of_their_mean_size": 18.6}}}, {"quantity": "log₁₀ K of binding, with no outer waters", "methods_and_checks": ["Single points in def2-TZVPD and SMD water, with any CCSD(T) in a local approximation (DLPNO) and near its basis limit, on B3LYP-D4's structures and vibrations of the lowest forms that a learned potential proposed, at 25 °C. Each species' form was chosen by ωB97M-V, allowing for outer waters, and so needn't be its lowest without them, or in another method. Against 553 binding constants that were measured, or follow from measured constants, ωB97M-V's values with no outer waters were 9.3 powers of ten off on average (185% of their mean size), with a mean error of +9.3. The other methods' average misses were: PBE0-D3(BJ) 10.0, r²SCAN-D4 10.1, LC-ωPBE-D3(BJ) 10.4, CCSD(T) 9.1 (on 188). Between like-charged cases that differ only in the ion or the ligand, the 2741 changes were off by 121% of their measured mean size, and 93% of the 1754 of a power of ten or more had the right sign. Within one oxidation state, the 2708 changes were off by 120% of their measured mean size, and 93% of the 1736 of a power of ten or more had the right sign. The check of ωB97M-V, whose marks were 2 powers of ten, 50% and 85%, was missed."], "members": [{"member": "Cu", "note": "[Cu(H₂O)₄]⁺ + C₂H₄NO₂⁻ ⇌ [Cu(C₂H₄NO₂)(H₂O)] + 3 H₂O.", "ωB97M-V": 11.5, "PBE0-D3(BJ)": 12.5, "r²SCAN-D4": 13.1, "LC-ωPBE-D3(BJ)": 13.6, "CCSD(T)": 14.8}, {"member": "Ag", "note": "[Ag(H₂O)₅]⁺ + C₂H₄NO₂⁻ ⇌ [Ag(C₂H₄NO₂)(H₂O)₃] + 2 H₂O. Its record lists a doubt.", "ωB97M-V": 7.0, "PBE0-D3(BJ)": 8.7, "r²SCAN-D4": 8.8, "LC-ωPBE-D3(BJ)": 8.3, "CCSD(T)": 8.4}, {"member": "Au", "note": "[Au(H₂O)₂]⁺ + C₂H₄NO₂⁻ ⇌ [Au(C₂H₄NO₂)(H₂O)] + H₂O.", "ωB97M-V": 15.1, "PBE0-D3(BJ)": 17.1, "r²SCAN-D4": 17.3, "LC-ωPBE-D3(BJ)": 16.2, "CCSD(T)": 17.6}], "agreement": {"margin": 0.5, "all methods": {"on_each_member's_sign": {"agree": 3, "disagree": 0}, "on_each_pair's_order": {"agree": 3, "disagree": 0}}, "PBE0-D3(BJ) against ωB97M-V": {"on_each_member's_sign": {"agree": 3, "disagree": 0}, "on_each_pair's_order": {"agree": 3, "disagree": 0}, "mean_difference": 1.57, "mean_absolute_difference_as_percent_of_the_mean_size": 14.0, "mean_absolute_difference_in_changes_between_members_as_percent_of_their_mean_size": 12.3}, "r²SCAN-D4 against ωB97M-V": {"on_each_member's_sign": {"agree": 3, "disagree": 0}, "on_each_pair's_order": {"agree": 3, "disagree": 0}, "mean_difference": 1.87, "mean_absolute_difference_as_percent_of_the_mean_size": 16.7, "mean_absolute_difference_in_changes_between_members_as_percent_of_their_mean_size": 7.4}, "LC-ωPBE-D3(BJ) against ωB97M-V": {"on_each_member's_sign": {"agree": 3, "disagree": 0}, "on_each_pair's_order": {"agree": 3, "disagree": 0}, "mean_difference": 1.5, "mean_absolute_difference_as_percent_of_the_mean_size": 13.4, "mean_absolute_difference_in_changes_between_members_as_percent_of_their_mean_size": 12.3}, "CCSD(T) against ωB97M-V": {"on_each_member's_sign": {"agree": 3, "disagree": 0}, "on_each_pair's_order": {"agree": 3, "disagree": 0}, "mean_difference": 2.4, "mean_absolute_difference_as_percent_of_the_mean_size": 21.4, "mean_absolute_difference_in_changes_between_members_as_percent_of_their_mean_size": 23.5}}}, {"quantity": "the product's shortest bond from the centre to that ligand, in Å", "methods_and_checks": ["B3LYP-D4 in C-PCM water, with no outer waters. Each species' form was chosen by ωB97M-V, allowing for outer waters, and so needn't be its lowest without them, or in another method."], "members": [{"member": "Cu", "note": "In [Cu(C₂H₄NO₂)(H₂O)].", "B3LYP-D4": 1.974}, {"member": "Ag", "note": "In [Ag(C₂H₄NO₂)(H₂O)₃].", "B3LYP-D4": 2.198}, {"member": "Au", "note": "In [Au(C₂H₄NO₂)(H₂O)].", "B3LYP-D4": 2.045}]}]}